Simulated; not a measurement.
{"formula": "La2O2(SO4)", "space_group": "C2/c", "property": "relaxed structure and ground state", "method": {"name": "B3LYP", "program": "dft", "in_general": "The crystal is relaxed with density functional theory in a plane-wave PAW code, using B3LYP, a hybrid functional that was fitted to molecules, with a fifth of exact exchange, with spin. DFT starts from a learned potential's guess (PET-MAD or PET-OMat) where that lies near the starting structure, and from the starting structure too where the guess goes far. A few collinear magnetic orders are tried wherever a moment survives, and the relaxation keeps the starting symmetry unless such an order lowers it. All this is at 0 K, for perfectly ordered crystals, without zero-point energy, spin–orbit coupling, a Hubbard U or long-range dispersion forces. Here r²SCAN relaxes each crystal first and searches its magnetic orders. B3LYP then relaxes it again on a coarser k-mesh, and its energy is corrected to the usual mesh by the change that r²SCAN shows between the two. In HSE06, where we tested it, that leaves an error of about 2 meV per atom in an insulator, and up to 20 in a metal. Where both functionals give a crystal no moments and a gap of over 0.15 eV, and r²SCAN shows that the coarser mesh displaces its structure, that is corrected in the same way."}, "structure": {"cell": {"a": 14.537, "b": 4.335, "c": 8.482, "beta": 107.16}, "sites": [["La", "8f", 0.1678, 0.0047, 0.0836], ["S", "4e", 0, 0.4413, 0.25], ["O", "8f", 0.0006, 0.2399, 0.3923], ["O", "8f", 0.0879, 0.3682, 0.7934], ["O", "8f", 0.2475, 0.4872, 0.6238]], "relaxed_in": "B3LYP", "starting_structure": "a calculated one from the Materials Project", "before_relaxation": {"space_group": "C2/c", "cell": {"a": 14.371, "b": 4.28, "c": 8.373, "beta": 107.07}, "sites": [["La", "8f", 0.1673, 0.0059, 0.0836], ["S", "4e", 0, 0.442, 0.25], ["O", "8f", 0.0009, 0.2387, 0.3939], ["O", "8f", 0.0887, 0.3661, 0.7932], ["O", "8f", 0.2473, 0.4868, 0.6236]]}}, "values": {"volume_Å3_per_atom": 14.19, "density_g_per_cm3": 5.28, "formation_energy_eV_per_atom": -2.907, "band_gap_eV": 7.04, "least_direct_gap_eV": 7.17, "magnetic_order": "none"}, "notes_on_the_results": {"notes": ["Relaxed La₂O₂(SO₄): space group C2/c, 18 atoms in the primitive cell, 14.19 Å³ per atom, 5.28 g/cm³", "Neighbours: La has 8 O at 2.40 to 2.89 Å [1 more O at 3.44 Å]. S has 4 O (2 at 1.47 and 2 at 1.49 Å). O1 has 1 S at 1.49 Å and 2 La at 2.71 and 2.72 Å. O2 has 1 S at 1.47 Å and 2 La at 2.87 and 2.89 Å. O3 has 4 La at 2.40 to 2.46 Å. The shortest La–La distance is 3.77 Å.", "Formation energy: −2.907 eV per atom, from double hcp La (space group P6_3/mmc), orthorhombic S₈ (space group Fddd) and O₂ molecules.", "Magnetism: no moments.", "r²SCAN had relaxed the crystal to 13.77 Å³ per atom.", "Band gap (B3LYP): 7.04 eV, indirect, from a point near k = (0.62, 0.29, −0.41) to Γ. The least direct gap is 7.17 eV, at a point near k = (0.43, 0.34, −0.2). On this structure r²SCAN's gap is 5.24 eV, and its least direct gap is 5.39 eV. Here k is in the reciprocal axes of the conventional cell."]}, "run_times": {"this_calculation": ["r²SCAN single point, 2 runs (18 atoms): 6 s (16 k-points) and 12 s (36 k-points, spin-polarised) on 4 vCPUs (AMD EPYC).", "r²SCAN single point, 2 runs (18 atoms): 8 s (200 k-points) and 19 s (144 k-points) on 16 vCPUs.", "r²SCAN relaxation (18 atoms, 36 k-points, 6 steps): 7 s on 16 vCPUs (AMD EPYC).", "B3LYP relaxation (18 atoms, 16 k-points, 7 steps): 1.8 min on 16 vCPUs (Intel Xeon).", "r²SCAN single point with band energies (18 atoms, 36 k-points, bands at 99 k-points): 10 s on 16 vCPUs (AMD EPYC).", "r²SCAN single point with band energies, 2 runs (18 atoms, 36 k-points): 23 s (bands at 15 k-points) and 37 s (bands at 35 k-points) on 4 vCPUs (Intel Xeon).", "B3LYP single point with band energies (18 atoms, 30 k-points, bands at 4 k-points): 21 s on 16 vCPUs (AMD EPYC).", "Together these used 51 vCPU-minutes."]}}